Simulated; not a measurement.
{"formula": "MgTi2O5", "space_group": "Cmcm", "property": "relaxed structure and ground state", "method": {"name": "r²SCANh", "program": "dft", "in_general": "The crystal is relaxed with density functional theory in a plane-wave PAW code, using r²SCANh, a hybrid of r²SCAN with a tenth of exact exchange, with spin. DFT starts from a learned potential's guess (PET-MAD or PET-OMat) where that lies near the starting structure, and from the starting structure too where the guess goes far. A few collinear magnetic orders are tried wherever a moment survives, and the relaxation keeps the starting symmetry unless such an order lowers it. All this is at 0 K, for perfectly ordered crystals, without zero-point energy, spin–orbit coupling, a Hubbard U or long-range dispersion forces. Here r²SCAN relaxes each crystal first and searches its magnetic orders. r²SCANh then relaxes it again on a coarser k-mesh, and its energy is corrected to the usual mesh by the change that r²SCAN shows between the two. That leaves an error of about 2 meV per atom in an insulator, and up to 20 in a metal. Where both functionals give a crystal no moments and a gap of over 0.15 eV, and r²SCAN shows that the coarser mesh displaces its structure, that is corrected in the same way.", "caveats": ["Real samples have Mg and Ti partly exchanged. This is the fully ordered structure."]}, "values": {"volume_Å3_per_atom": 11.25, "density_g_per_cm3": 3.69, "band_gap_eV": 4.2, "least_direct_gap_eV": 4.24, "magnetic_order": "none"}, "structure": {"cell": {"a": 3.718, "b": 9.695, "c": 9.989}, "sites": [["Mg", "4c", 0, 0.1958, 0.25], ["Ti", "8f", 0, 0.1328, 0.5672], ["O", "4c", 0, 0.7835, 0.25], ["O", "8f", 0, 0.0464, 0.1127], ["O", "8f", 0, 0.3136, 0.0621]], "relaxed_in": "r²SCANh", "starting_structure": "a calculated one from the Materials Project", "before_relaxation": {"space_group": "Cmcm", "cell": {"a": 3.741, "b": 9.735, "c": 10.001}, "sites": [["Mg", "4c", 0, 0.1964, 0.25], ["Ti", "8f", 0, 0.1333, 0.5667], ["O", "4c", 0, 0.7832, 0.25], ["O", "8f", 0, 0.0469, 0.1132], ["O", "8f", 0, 0.3134, 0.0621]]}}, "notes_on_the_results": {"notes": ["Relaxed MgTi₂O₅: space group Cmcm, 16 atoms in the primitive cell, 11.25 Å³ per atom, 3.69 g/cm³", "Neighbours: Mg has 6 O (2 at 1.99, 2 at 2.04 and 2 at 2.20 Å). Ti has 6 O at 1.80 to 2.18 Å [TiO₆ octahedron, uneven bonds, angles 77 to 105°]. O1 has 2 Ti at 2.00 Å and 2 Mg at 2.04 Å. O2 has 2 Ti at 1.80 and 1.98 Å and 1 Mg at 1.99 Å. O3 has 3 Ti (2 at 1.93 and 1 at 2.18 Å, the nearest two 149° apart) and 1 Mg at 2.20 Å. The shortest Ti–Ti distance is 2.90 Å, Mg–Ti 3.09 Å and Mg–Mg 3.72 Å.", "Formation energy: −3.311 eV per atom, from hcp Mg (space group P6_3/mmc), hcp Ti (space group P6_3/mmc) and O₂ molecules.", "Magnetism: no moments.", "r²SCAN had relaxed the crystal to 11.35 Å³ per atom.", "Band gap (r²SCANh): 4.20 eV, indirect, from Γ to the zone-boundary point k = (0, 1, 0). The least direct gap is 4.24 eV, at Γ. On this structure r²SCAN's gap is 3.30 eV, and its least direct gap is 3.34 eV. Here k is in the reciprocal axes of the conventional cell."]}, "run_times": {"this_calculation": ["r²SCAN single point, 4 runs (16 atoms): from 10 s (24 k-points) to 36 s (240 k-points) on 4 vCPUs (Intel Xeon), summing to 83 s.", "r²SCAN relaxation (16 atoms, 48 k-points, 5 steps): 55 s on 4 vCPUs (Intel Xeon).", "r²SCANh relaxation (16 atoms, 24 k-points, 4 steps): 2.9 min on 16 vCPUs (Intel Xeon).", "r²SCAN single point with band energies (16 atoms, 48 k-points, bands at 84 k-points): 7 s on 16 vCPUs (Intel Xeon).", "r²SCAN single point with band energies (16 atoms, 48 k-points, bands at 8 k-points): 15 s on 4 vCPUs (Intel Xeon).", "r²SCANh single point with band energies (16 atoms, 30 k-points, bands at 3 k-points): 63 s on 16 vCPUs (Intel Xeon).", "Together these used 74 vCPU-minutes."]}}